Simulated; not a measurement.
{"material": "amorphous SiO₂/largely crystalline HfO₂ with an oxide layer of 75% Y and 25% W", "family": "dipole layers between amorphous silica and largely crystalline hafnia", "design": {"dopant": "Y", "codopant": "W", "share": 25}, "added_cations_1e14_per_cm2": {"W": 1.81, "Y": 5.44}, "method": "Learned potentials made this structure. NEP89 quenched the two films, and PET-MAD relaxed them, and then, with every mass set to 25 u, melted the middle of the stack at 5000 K, held it at 3200 K for 4.5 ps, cooled it to 1400 K in 9 ps and then to 100 K, and relaxed it. r²SCAN at 500 eV (PAW, Γ point, dipole correction) then relaxed it for up to 12 steps, towards 0.12 eV/Å. Atoms tagged 0 stayed where the potentials put them, and those tagged 2 moved as one body. The undoped stacks' and crystalline oxides' values were calculated beforehand in the DFT code, with the same PAW files. A threshold shift is the vacuum step of a blank, which is the same stack with a layer of HfO₂, less this stack's.", "check_against_measurements": "This method missed its check: for six elements, differences between mean shifts were 0.32 V off, where 0.25 was allowed and predicting no change gives 0.44. That supports a large change's direction, and not its size. The other quantities are unchecked. No measured shift was compared for W. Measured with Y alone, in other stacks: −0.14 V for 0.1 nm of its oxide, and −0.22 V for 0.7 nm (Zheng et al., IEEE Transactions on Electron Devices, 2022).", "limits": "There is no silicon channel, gate metal or fixed charge, and the layer was put at the interface by hand. The potentials have no explicit long-range electrostatics. PET-MAD's energies favour large dipoles more than r²SCAN's do, so it probably exaggerates differences between layers. The slab's free faces can set its gap. The melt's height is fixed by an assumed volume for each oxide, which the added thickness mostly repeats.", "note": "This is one small glass. Its step scatters from glass to glass by 0.6 to 1.2 V, depending on the layer, so only the mean of many is a prediction. A state's shares are as the DFT code divides it among the atoms, and another division would give other shares.", "zero_of_the_shifts": "The blank only adds HfO₂ to HfO₂, which should shift nothing, yet its vacuum step lies 0.26 ± 0.05 V from that of the stack with no layer, for an unknown cause. So the zero of these shifts is unsure by about that much, and those from the blank were mostly more negative than the measured ones.", "threshold_shift_of_all_cells_V": {"mean": -0.401, "standard_error": 0.072, "cells": 128, "mean_from_the_stack_with_no_layer": -0.137}, "r2SCAN": {"vacuum_step_hafnia_less_silica_eV": -1.488, "slab_gap_eV": 3.594, "highest_filled_state_shares": {"Si": 0.0, "O": 0.93, "Hf": 0.02, "Y": 0.04, "W": 0.0}, "lowest_empty_state_shares": {"Si": 0.0, "O": 0.36, "Hf": 0.04, "Y": 0.03, "W": 0.57}, "threshold_shift_V": 0.867, "largest_force_left_eV_per_angstrom": 0.116, "dopants": {"W": {"effective_coordination_number": 3.94, "oxygen_bond_angstrom": 1.805, "share_of_its_oxygens_on_Si": 0.12, "share_of_its_oxygens_on_Hf": 0.38}, "Y": {"effective_coordination_number": 5.59, "oxygen_bond_angstrom": 2.282, "share_of_its_oxygens_on_Si": 0.26, "share_of_its_oxygens_on_Hf": 0.74}}, "Si_O_Si_bridges": 43, "oxygens_on_one_Si": 10, "O_O_bonds": 0}, "structure_from_the_learned_potentials": {"cell_angstrom": [10.5, 10.5, 30.0], "elements": "Si O O Si Si O O O O Si O O O Si O Si O Si O O O O Si O Si Si Si Si O O Si O O O Si Si Si Si O O O O Si O O O Si O O O O O O O O Si O O O O O O O O O Si O Si O Si O Si O O O Hf O O Hf O Hf Hf Hf O O Hf Hf O Hf O O O Hf O Hf O O O O O Hf Hf O O Hf O Hf O O O O O O Hf Hf O O Hf O O O O O Hf O Hf O O O Hf O Hf O O O Hf Hf O O Hf O O O O Y Y W O O Y O Y W O O O Y O O O O Y O O O O O", "tags": "01111010111010101101110001110011001101001000010100111111110111100010000121221121212121122221121111212221221111211112212212112222221221121211212111111111111111111111111", "positions_angstrom": [[6.169, 8.598, 8.677], [9.498, 7.909, 16.514], [9.479, 2.923, 10.19], [8.553, 9.45, 10.148], [5.924, 3.95, 15.873], [3.147, 6.063, 6.918], [0.305, 6.098, 10.89], [7.966, 6.501, 6.174], [5.574, 8.173, 10.128], [8.031, 8.829, 12.814], [5.262, 1.637, 13.133], [3.481, 0.656, 8.337], [3.817, 5.315, 13.512], [1.668, 5.991, 7.608], [9.532, 8.587, 13.243], [1.436, 3.488, 6.309], [1.206, 6.344, 15.319], [7.106, 0.142, 15.094], [7.749, 8.847, 8.868], [7.248, 9.381, 14.128], [4.913, 1.315, 10.336], [4.66, 7.999, 12.63], [9.06, 3.06, 6.654], [9.16, 4.525, 7.299], [2.323, 1.757, 8.525], [8.772, 3.799, 11.386], [4.179, 5.098, 11.956], [1.828, 6.575, 10.686], [2.502, 4.258, 5.296], [5.231, 5.897, 5.518], [9.423, 6.547, 10.141], [7.515, 1.464, 14.244], [0.892, 1.212, 9.047], [1.892, 6.64, 9.088], [5.767, 7.464, 11.585], [6.621, 2.503, 13.346], [6.396, 6.218, 6.662], [3.697, 1.102, 13.192], [6.425, 4.864, 7.599], [9.197, 1.808, 7.688], [6.399, 3.779, 14.33], [5.918, 7.503, 7.517], [6.14, 3.351, 7.022], [2.119, 2.193, 6.973], [5.834, 2.175, 8.091], [2.897, 2.841, 9.594], [3.899, 4.96, 5.945], [2.25, 7.965, 11.433], [10.445, 3.09, 5.714], [4.702, 3.563, 6.273], [2.516, 8.557, 14.032], [2.9, 2.07, 12.14], [9.448, 3.108, 15.682], [7.472, 3.035, 12.043], [5.43, 5.923, 11.384], [3.843, 2.448, 10.86], [4.698, 3.667, 11.434], [9.238, 0.33, 9.745], [7.493, 2.953, 6.139], [2.8, 5.405, 11.169], [8.5, 5.288, 10.745], [9.387, 8.113, 10.583], [5.649, 10.412, 15.836], [9.209, 6.753, 8.506], [0.376, 6.528, 6.687], [5.028, 0.92, 8.756], [7.794, 9.849, 11.543], [9.854, 1.72, 9.17], [5.696, 10.062, 8.256], [9.309, 6.097, 7.057], [1.32, 4.409, 7.668], [3.194, 8.666, 12.575], [7.363, 10.138, 22.887], [7.861, 3.546, 18.9], [2.109, 2.403, 24.652], [5.613, 3.774, 23.177], [9.007, 6.484, 20.859], [1.561, 8.856, 16.676], [3.865, 6.358, 24.28], [3.818, 10.423, 19.939], [2.113, 3.773, 23.179], [6.391, 9.834, 17.699], [9.112, 9.024, 23.18], [5.474, 6.998, 20.048], [5.616, 5.212, 24.703], [7.575, 0.103, 20.639], [2.846, 4.778, 19.221], [7.361, 7.612, 22.695], [0.365, 6.359, 24.28], [0.36, 7.611, 22.695], [9.113, 7.654, 24.653], [5.87, 9.213, 21.12], [4.013, 8.438, 20.262], [5.615, 10.462, 24.702], [2.966, 5.434, 15.283], [3.674, 2.674, 18.816], [8.941, 9.043, 21.148], [9.484, 3.804, 20.986], [2.11, 7.652, 24.655], [4.285, 3.869, 15.893], [2.112, 9.023, 23.181], [7.365, 6.359, 24.279], [3.858, 7.611, 22.696], [3.927, 6.839, 16.324], [0.363, 1.11, 24.277], [0.363, 10.137, 22.889], [0.228, 2.293, 20.469], [7.548, 6.352, 18.765], [4.735, 8.757, 18.16], [4.856, 4.846, 18.707], [0.359, 2.361, 22.693], [0.706, 5.769, 19.611], [0.366, 1.966, 18.386], [9.088, 5.08, 19.439], [7.336, 7.586, 20.485], [9.113, 10.462, 24.703], [3.856, 2.361, 22.694], [5.884, 3.106, 18.944], [0.365, 4.888, 22.89], [2.114, 10.461, 24.704], [2.158, 3.562, 20.838], [5.61, 2.404, 24.648], [2.083, 8.576, 21.019], [5.277, 6.682, 17.885], [2.116, 5.211, 24.704], [3.863, 1.11, 24.278], [9.11, 2.404, 24.649], [3.863, 4.887, 22.89], [5.611, 7.654, 24.651], [9.113, 3.775, 23.177], [9.545, 5.466, 17.448], [7.364, 1.11, 24.276], [3.862, 10.137, 22.89], [9.12, 1.143, 20.187], [3.119, 6.825, 19.067], [5.612, 9.025, 23.179], [3.551, 1.762, 20.646], [7.358, 2.363, 22.692], [5.406, 2.907, 20.853], [0.317, 7.525, 20.624], [9.114, 5.212, 24.703], [6.795, 7.884, 16.863], [7.364, 4.89, 22.887], [1.666, 0.954, 20.661], [3.508, 9.423, 15.915], [1.018, 6.862, 17.516], [10.497, 3.019, 14.251], [8.362, 6.096, 14.973], [6.406, 5.366, 16.548], [1.531, 10.277, 18.705], [1.619, 3.576, 14.835], [8.713, 2.042, 17.514], [8.254, 6.618, 16.595], [3.191, 0.996, 14.708], [2.956, 0.478, 17.315], [7.206, 7.522, 12.292], [2.758, 2.408, 16.597], [8.015, 0.164, 16.486], [7.573, 9.151, 19.173], [6.567, 0.995, 18.968], [2.176, 4.676, 17.389], [0.44, 8.299, 14.744], [0.188, 1.338, 14.011], [0.262, 8.478, 18.965], [6.424, 2.748, 16.856], [3.532, 10.216, 12.359], [9.834, 3.808, 12.691]]}, "structure_after_r2SCAN": {"cell_angstrom": [10.5, 10.5, 30.0], "elements": "Si O O Si Si O O O O Si O O O Si O Si O Si O O O O Si O Si Si Si Si O O Si O O O Si Si Si Si O O O O Si O O O Si O O O O O O O O Si O O O O O O O O O Si O Si O Si O Si O O O Hf O O Hf O Hf Hf Hf O O Hf Hf O Hf O O O Hf O Hf O O O O O Hf Hf O O Hf O Hf O O O O O O Hf Hf O O Hf O O O O O Hf O Hf O O O Hf O Hf O O O Hf Hf O O Hf O O O O Y Y W O O Y O Y W O O O Y O O O O Y O O O O O", "tags": "01111010111010101101110001110011001101001000010100111111110111100010000121221121212121122221121111212221221111211112212212112222221221121211212111111111111111111111111", "positions_angstrom": [[6.169, 8.598, 8.677], [9.495, 7.788, 16.381], [9.498, 2.948, 10.149], [8.56, 9.452, 10.133], [5.937, 3.842, 15.732], [3.147, 6.063, 6.918], [0.288, 6.083, 10.887], [7.966, 6.501, 6.174], [5.544, 8.2, 10.108], [7.987, 8.79, 12.755], [5.258, 1.569, 13.043], [3.481, 0.656, 8.337], [3.887, 5.286, 13.448], [1.668, 5.991, 7.608], [9.479, 8.592, 13.221], [1.436, 3.488, 6.309], [1.227, 6.264, 15.171], [7.078, 0.092, 14.972], [7.749, 8.847, 8.868], [7.128, 9.311, 14.025], [4.911, 1.305, 10.33], [4.666, 7.986, 12.595], [9.06, 3.06, 6.654], [9.16, 4.525, 7.299], [2.323, 1.757, 8.525], [8.754, 3.79, 11.338], [4.184, 5.076, 11.888], [1.816, 6.535, 10.676], [2.502, 4.258, 5.296], [5.231, 5.897, 5.518], [9.412, 6.545, 10.138], [7.526, 1.387, 14.103], [0.892, 1.212, 9.047], [1.892, 6.64, 9.088], [5.749, 7.446, 11.531], [6.623, 2.43, 13.214], [6.396, 6.218, 6.662], [3.694, 1.055, 13.114], [6.425, 4.864, 7.599], [9.197, 1.808, 7.688], [6.417, 3.709, 14.192], [5.918, 7.503, 7.517], [6.14, 3.351, 7.022], [2.119, 2.193, 6.973], [5.834, 2.175, 8.091], [2.91, 2.856, 9.566], [3.899, 4.96, 5.945], [2.252, 7.927, 11.394], [10.445, 3.09, 5.714], [4.702, 3.563, 6.273], [2.518, 8.538, 13.958], [2.892, 2.059, 12.098], [9.481, 2.928, 15.605], [7.452, 2.977, 11.91], [5.382, 5.927, 11.255], [3.845, 2.443, 10.829], [4.718, 3.647, 11.393], [9.24, 0.338, 9.755], [7.493, 2.953, 6.139], [2.762, 5.348, 11.167], [8.48, 5.287, 10.724], [9.404, 8.119, 10.566], [5.636, 10.383, 15.749], [9.209, 6.753, 8.506], [0.376, 6.528, 6.687], [5.028, 0.92, 8.756], [7.763, 9.832, 11.505], [9.854, 1.72, 9.17], [5.696, 10.062, 8.256], [9.309, 6.097, 7.057], [1.32, 4.409, 7.668], [3.2, 8.646, 12.508], [7.406, 9.998, 22.717], [7.86, 3.444, 18.766], [2.153, 2.263, 24.483], [5.657, 3.634, 23.007], [9.051, 6.348, 20.704], [1.553, 8.755, 16.568], [3.908, 6.218, 24.11], [3.874, 10.316, 19.782], [2.156, 3.633, 23.01], [6.441, 9.687, 17.546], [9.156, 8.884, 23.01], [5.513, 6.885, 19.895], [5.659, 5.073, 24.534], [7.634, -0.022, 20.473], [2.873, 4.668, 19.062], [7.405, 7.472, 22.526], [0.408, 6.22, 24.11], [0.404, 7.472, 22.526], [9.156, 7.514, 24.483], [5.92, 9.099, 20.953], [4.056, 8.329, 20.092], [5.658, 10.323, 24.533], [2.974, 5.329, 15.18], [3.691, 2.564, 18.653], [8.989, 8.911, 20.98], [9.52, 3.674, 20.82], [2.154, 7.513, 24.485], [4.304, 3.759, 15.772], [2.156, 8.884, 23.011], [7.408, 6.219, 24.109], [3.901, 7.472, 22.527], [3.926, 6.736, 16.212], [0.407, 0.97, 24.108], [0.406, 9.997, 22.72], [0.286, 2.18, 20.303], [7.59, 6.238, 18.616], [4.763, 8.645, 18.009], [4.897, 4.733, 18.569], [0.403, 2.221, 22.524], [0.739, 5.632, 19.442], [0.42, 1.893, 18.235], [9.116, 4.953, 19.278], [7.386, 7.456, 20.315], [9.156, 10.322, 24.533], [3.9, 2.221, 22.524], [5.895, 2.975, 18.766], [0.408, 4.748, 22.72], [2.157, 10.322, 24.534], [2.198, 3.442, 20.688], [5.654, 2.264, 24.479], [2.12, 8.451, 20.842], [5.303, 6.561, 17.736], [2.159, 5.071, 24.535], [3.907, 0.97, 24.108], [9.154, 2.264, 24.479], [3.907, 4.748, 22.72], [5.654, 7.514, 24.482], [9.157, 3.635, 23.008], [9.547, 5.325, 17.273], [7.407, 0.971, 24.106], [3.906, 9.997, 22.72], [9.186, 1.006, 19.986], [3.156, 6.703, 18.923], [5.656, 8.885, 23.009], [3.584, 1.64, 20.479], [7.402, 2.224, 22.523], [5.454, 2.734, 20.677], [0.352, 7.385, 20.464], [9.158, 5.073, 24.533], [6.815, 7.76, 16.713], [7.408, 4.75, 22.718], [1.702, 0.825, 20.515], [3.524, 9.32, 15.836], [1.016, 6.736, 17.359], [10.498, 2.911, 14.154], [8.396, 5.981, 14.793], [6.439, 5.253, 16.403], [1.512, 10.143, 18.565], [1.621, 3.485, 14.714], [8.719, 1.883, 17.452], [8.269, 6.476, 16.421], [3.199, 0.924, 14.626], [2.931, 0.365, 17.209], [7.205, 7.468, 12.203], [2.753, 2.289, 16.472], [8.035, 0.052, 16.328], [7.626, 9.024, 19.018], [6.664, 0.877, 18.784], [2.203, 4.584, 17.237], [0.448, 8.229, 14.635], [0.225, 1.246, 13.841], [0.258, 8.336, 18.817], [6.454, 2.635, 16.698], [3.505, 10.193, 12.249], [9.784, 3.775, 12.657]]}, "run_times": ["melt and quench of 2 cells with the learned potential PET-MAD, 64 runs (167 atoms): 2,083 to 6,681 s each on 4 vCPUs (AMD EPYC, Intel Xeon).", "r²SCAN relaxation, 128 runs (167 atoms): 107 to 625 s each on 16 vCPUs (AMD EPYC, Intel Xeon).", "HSE06 single point, 4 runs (167 atoms): 434 to 575 s each on 16 vCPUs (AMD EPYC)."]}